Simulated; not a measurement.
{"formula": "Na2CeNp2S6", "space_group": "C2/m", "property": "relaxed structure and formation energy", "method": {"name": "r²SCAN+rVV10", "program": "dft", "known_error": "On compounds of Pa to Cm in our tests, with or without rVV10, it missed over 50 measured formation enthalpies by 0.07 to 0.08 eV per atom and 147 volumes by 2.2% on average."}, "notes": ["A learned potential took the relaxation's first steps, and DFT finished it. No distortion of lower symmetry was looked for, except any that an order of spins or orbitals brings, so the crystal may be unstable against one.", "The values with spin–orbit coupling rest on a further run, with no atom moved and the spins started along c. All the others leave it out. With Pa to Cm we haven't tested the coupling's effect on the formation energy against measurement, and it can differ much between functionals and between programs.", "The hull is built from a list of measured and predicted phases of these elements, in the same method. Most of those were relaxed by a learned potential and then loosely by DFT, which in a few left the potential's cell as it was.", "In our tests the cohesive energies of Th to Cm missed by up to 1 eV per atom.", "A label such as S1 counts that element's sites, in the structure's order.", "The formation energy is relative to bcc Na, fcc Ce, α-Np and orthorhombic S₈.", "Our list of phases has no other structure of this formula, so none was compared.", "r²SCAN leaves the 4f electron of trivalent Ce at the Fermi level, which can make an insulator a metal. A partly filled 4f shell has several states in r²SCAN, and a calculation can end in one that is up to 0.1 eV per atom above the lowest.", "A partly filled 5f shell has several states in r²SCAN, and a calculation can end in one that is up to 0.1 eV per atom above the lowest, with another gap and another ranking of the magnetic orders.", "The moments on neptunium are the spins alone, without the orbital moment, which opposes the spin and is usually as large or larger. The real moments on neptunium, and their order, may be quite different, or they may vanish.", "Neptunium has no stable isotope, so this crystal is radioactive.", "Its two gaps alone don't show whether spin–orbit coupling has inverted the bands.", "r²SCAN+rVV10 can choose the wrong magnetic order, or give one to a crystal that really has none.", "The moment on Ce is the spin alone, without the orbital moment, which opposes the spin and is usually larger."], "caution": "Some of these results are doubtful; see the notes after them.", "values": {"formation_energy_eV_per_atom": -1.92, "energy_above_hull_meV_per_atom": 56, "cohesive_energy_eV_per_atom": 5.09, "band_gap_eV": 0.19, "gap_is_direct": false, "least_direct_gap_eV": 0.26, "density_g_per_cm3": 5.07, "volume_Å3_per_atom": 25.4, "magnetic_order": "ferromagnetic", "kind_of_order_is_decided_in_this_method": false, "net_moment_μB_per_formula_unit": 8.0, "formation_energy_with_spin_orbit_eV_per_atom": -1.897, "band_gap_with_spin_orbit_eV": 0.11, "dimensions_of_bonding": 3, "is_polar": false, "nearest_neighbours_Å": {"Ce–S": 2.75, "Np–S": 2.76, "Na–S": 2.92}, "neighbours": {"Na": "6 S (2 at 2.92 and 4 at 2.93 Å) [NaS₆ octahedron, angles 87 to 94°]", "Ce": "6 S (2 at 2.75 and 4 at 2.79 Å) [CeS₆ octahedron, angles 84 to 96°]", "Np": "6 S (2 at 2.76, 2 at 2.78 and 2 at 2.79 Å) [NpS₆ octahedron, angles 85 to 96°]", "S1": "1 Ce at 2.75 Å, 2 Np at 2.78 Å and 2 Na at 2.93 Å", "S2": "2 Np at 2.76 and 2.79 Å, 1 Ce at 2.79 Å and 2 Na at 2.92 and 2.93 Å"}, "lowest_mixture_of_other_formulas": [{"formula": "Np3S5", "space_group": "Pnma", "share_of_atoms": 0.364, "formation_energy_eV_per_atom": -2.07, "structure_is_from": "the Materials Project"}, {"formula": "NaCeS2", "space_group": "R-3m", "share_of_atoms": 0.364, "formation_energy_eV_per_atom": -2.076, "structure_is_from": "the Materials Project"}, {"formula": "Na2NpS3", "space_group": "C2/m", "share_of_atoms": 0.273, "formation_energy_eV_per_atom": -1.717, "structure_is_by_analogy": true}], "energy_above_that_mixture_meV_per_atom": 56}, "structure": {"cell": {"a": 7.051, "b": 12.204, "c": 6.902, "beta": 109.78}, "sites": [["Na", "4g", 0, 0.1679, 0], ["Ce", "2c", 0, 0, 0.5], ["Np", "4h", 0, 0.3353, 0.5], ["S", "4i", 0.2525, 0, 0.2703], ["S", "8j", 0.2396, 0.1693, 0.7267]], "relaxed_in": "r²SCAN+rVV10", "before_relaxation": {"source": "a calculated one from the Alexandria database", "space_group": "C2/m", "cell": {"a": 6.989, "b": 12.194, "c": 7.066, "beta": 109.29}, "sites": [["Na", "4g", 0, 0.1674, 0], ["Ce", "2c", 0, 0, 0.5], ["Np", "4h", 0, 0.3352, 0.5], ["S", "4i", 0.2631, 0, 0.2778], ["S", "8j", 0.2403, 0.1732, 0.7186]]}}, "notes_on_the_results": {"notes": ["Through its 6 S, Na shares edges with 3 Na, 2 Ce and 4 Np, and corners with 2 Ce and 4 Np. Through its 6 S, Ce shares edges with 4 Na and 6 Np, and corners with 4 Na. Through its 6 S, Np shares edges with 4 Na, 3 Ce and 3 Np, and corners with 4 Na.", "The magnetic order is undecided, since the lowest states are too close to rank with confidence.", "The band gap is indirect, from a point near k = (0, 0.7, 0) to the zone-boundary point k = (0, 1, 0.5). Both edges of the gap belong to the majority spin. The least direct gap within one spin lies at a point near k = (0, 0.92, 0.5). r²SCAN puts the filled 5f levels of neptunium too high and the empty ones too low, so the real gap may be much wider than r²SCAN's. Here k is in the reciprocal axes of the conventional cell.", "A run with spin–orbit coupling can settle in several states, so it was started both afresh and from the saved density of a run without the coupling. The start from the density gives the values with the coupling, since it ended 12 meV per Ce or Np atom below the fresh start, which had no gap, or one under 0.05 eV. These starts can't rule out a still lower state. Each run that read the density was on the DFT code, and its time includes a repeat of the run that saved it."]}, "run_times": {"relaxation_and_ground_state": ["The learned potential PET-OMat, first guess at the structure, which DFT may not use (11 atoms): 6 s on 4 vCPUs (AMD EPYC).", "r²SCAN+rVV10 single point (11 atoms, 36 k-points, spin-polarised): 4.2 min on 4 vCPUs (Intel Xeon).", "r²SCAN+rVV10 single point, 24 runs (spin-polarised): from 36 s (11 atoms, 80 k-points, light settings) to 42 min (44 atoms, 48 k-points) on 16 vCPUs (Intel Xeon), summing to 1.7 h.", "r²SCAN+rVV10 relaxation (11 atoms, 80 k-points, spin-polarised, 7 steps): 6.7 min on 16 vCPUs (Intel Xeon).", "r²SCAN+rVV10 single point with band energies, 4 runs (11 atoms, spin-polarised): from 54 s (36 k-points, bands at 19 k-points) to 4.3 min (192 k-points, bands at 153 k-points) on 16 vCPUs (Intel Xeon), summing to 10 min.", "r²SCAN+rVV10+SOC single point with band energies (11 atoms, 36 k-points, bands at 19 k-points): 3.5 min on 16 vCPUs (Intel Xeon).", "r²SCAN+rVV10+SOC single point with band energies, 2 runs (11 atoms, 36 k-points): 11 min (bands at 19 k-points) and 27 min (with a search for the band edges over many further k-points) on 4 vCPUs (Intel Xeon).", "Together these used 36 vCPU-hours."]}}